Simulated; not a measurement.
{"title": "SbCl₃(g) → SbCl₂* + Cl*, at an adatom and the nearest rest atom (bare Si and bare Si) on Si(111)-2×2 with adatoms", "sort": "dissociative adsorption", "process": "epitaxy on Si from the vapour, or its doping, pretreatment or contamination", "equation": "SbCl₃(g) → SbCl₂* + Cl*", "surface": "Si(111)-2×2 with adatoms: one adatom over a second-layer atom (the T4 site) and one rest atom in each 2×2 unit, as a model of the clean face's larger reconstruction. It is clean. The site is an adatom and the nearest rest atom (Si and Si), which are bare. In the equation, * marks a group on the surface.", "molecules": ["antimony trichloride"], "series": [{"series": "dissociative adsorption, as the reaction changes (crystal: Si; face: (111)-2×2 with adatoms; cover of the other sites: none; at an adatom and the nearest rest atom (bare Si and bare Si))", "what_changes": "the reaction", "here": "SbCl₃(g) → SbCl₂* + Cl*"}, {"series": "dissociative adsorption, as the crystal changes (reaction: SbCl₃(g) → SbCl₂* + Cl*; face: (111)-2×2 with adatoms; cover of the other sites: none; site: an adatom and the nearest rest atom)", "what_changes": "the crystal", "here": "Si, at an adatom and the nearest rest atom (bare Si and bare Si)"}], "method": {"slab": "The slab has 8 atomic layers, and was built at the bulk's r²SCAN+rVV10 lattice constants. Its lowest two layers are held, as is the underside's ending of H. The top's reconstruction and cover were chosen, and weren't tested against others. For this record DFT relaxed all but the 36 held atoms of the slab's 111 (Si₉₉H₁₂), in a periodic cell of 13.31 by 13.31 Å at 60° (1.54 nm²) that is 30 Å high.", "dft": "Plane-wave PAW DFT in our DFT code, with a cutoff of 510 eV (around which the plane waves fade out), a 2×2 mesh of k-points shifted from Γ by 0.5 and 0.5 of a step, Gaussian smearing of 0.02 eV and a dipole correction. Each gas is one molecule in a box, at the same cutoff. Structures were converged on r²SCAN+rVV10's own forces, to 0.03 eV/Å unless a doubt says otherwise, by our optimiser, in which a learned potential only chooses the next point. Each energy is then a single point with a search for lower electronic states, magnetic ones included. The values in HSE06-D3(BJ), rev-vdW-DF2 and RPBE are such single points on r²SCAN+rVV10's structures, and not those methods' own minima or saddles. RPBE has no dispersion term, so can put a state that dispersion binds, as it does a large adsorbed molecule, far too high.", "search": "Paths were searched with the potential PET-MAD (PET-MAD-S 1.6, learned from r²SCAN without spin), with D3(BJ) added. From 4 choices of reacting atoms it relaxed 112 poses with the bonds half made, tried to climb from 19 of them to saddles, and drove the bonds from 10 other starts, and found 10 paths, repeats included. The choices were of these sorts: SbCl₂ goes to the Si adatom and Cl to the Si rest atom; SbCl₂ goes to the Si rest atom and Cl to the Si adatom. 4 of the lowest paths were then tried in DFT. The record gives one that runs downhill from the gas if there is one, and otherwise the lowest, preferring those without side reactions. Each saddle has a negative curvature in DFT, and was followed down on both sides. A lower path, or another reaction altogether, may exist. Any barrier between the gas and the path's start wasn't searched for in DFT.", "zero_point_terms": "They are harmonic, from the vibrations of 13 atoms at and around the reacting bonds, with all the others held. Each is for r²SCAN+rVV10's own states, and needn't suit a method whose value is between others. ", "warnings": "The optimiser's points go through the program's interface for dynamics, which can warn of a trajectory's energy whenever the search jumps to an unrelated structure. A real change of electronic state at a given structure shows against its single point, and is then listed as a doubt."}, "known_errors": ["This sort of step missed our check against measurements. Against 3 measured activation energies of hydrides' and HCl's sticking on Si(001) and Ge(001), with zero-point terms added and the lowest of our mechanisms for each, r²SCAN+rVV10 was off by 0.33 eV on average (98% of their mean size), and too low in each. On the same structures the error was 0.26 eV (77%) in HSE06-D3(BJ), 0.21 eV (62%) in rev-vdW-DF2, 0.19 eV (57%) in RPBE. An apparent activation energy of sticking is only a rough measure of the saddle's energy from the gas.", "In 94 random steps of this kind, a second search with two to four times the tries found a path more than 0.1 eV lower, or one with no barrier, in 6, where barriers averaged 1.0 eV. Six slower ones hadn't ended, and neither search can find a mechanism that wasn't among its routes.", "On our structures, mostly of non-metals, VASP's single points repeated 133 of r²SCAN+rVV10's barriers to 0.008 eV on average (1% of their mean size), and 159 reaction energies to 0.012 eV (1%). A finer k-mesh moved such values by under 0.01 eV on average (under 1%), and by 0.17 eV at most.", "Energies are electronic ones, extrapolated to no smearing, with no zero-point, thermal or entropy terms and no spin–orbit coupling. They hold for this slab and coverage, and the slab's size wasn't varied for this case."], "doubts": ["Some of these results are doubtful; see the notes after them."], "reacting_bonds": {"site_and_mechanism": "SbCl₂ goes to the Si rest atom and Cl to the Si adatom", "bonds_to_form": ["Sb112–Si3", "Cl113–Si110"], "bonds_to_break": ["Sb112–Cl113"]}, "outcome": "One saddle was found on the path.", "values": [{"quantity": "barrier", "definition": "The energy of the saddle less that of the adsorbed complex. The path itself starts 0.04 eV above the latter, and no barrier between those two was calculated. In HSE06-D3(BJ) and rev-vdW-DF2, another of the path's saddles or minima gives a larger value, which is the one given.", "eV": {"r²SCAN+rVV10": 0.04, "HSE06-D3(BJ)": 0.0, "rev-vdW-DF2": -0.01, "RPBE": 0.04}, "agreement": "The slab's 3 methods with dispersion lie on both sides of zero, and span 0.05 eV.", "zero_point_term_to_add_eV": {"r²SCAN+rVV10": -0.01}}, {"quantity": "saddle's energy from the gas", "definition": "The energy of the saddle less that of the reactants apart. It's negative where the saddle lies below the gas's level.", "eV": {"r²SCAN+rVV10": -0.8, "HSE06-D3(BJ)": -1.11, "rev-vdW-DF2": -0.85, "RPBE": -0.02}, "agreement": "The slab's 3 methods with dispersion agree on the sign, and span 0.31 eV, or 39% of r²SCAN+rVV10's value.", "zero_point_term_to_add_eV": {"r²SCAN+rVV10": 0.0}}, {"quantity": "reverse barrier, with further reactions", "definition": "The energy of the saddle less that of the path's end. It isn't that of the equation as written, since other bonds have changed too (in the path's end, Si2–Sb112, Si12–Sb112, Si14–Sb112 and Si109–Cl115 formed, and Sb112–Cl115 parted).", "eV": {"r²SCAN+rVV10": 1.18, "HSE06-D3(BJ)": 1.27, "rev-vdW-DF2": 1.03, "RPBE": 1.07}, "agreement": "The slab's 3 methods with dispersion span 0.24 eV, or 20% of r²SCAN+rVV10's value.", "zero_point_term_to_add_eV": {"r²SCAN+rVV10": -0.01}}, {"quantity": "adsorption energy", "definition": "The energy of the adsorbed complex less that of the reactants apart. It's negative where the gas binds, before it reacts. Only places near the reacting sites were searched.", "eV": {"r²SCAN+rVV10": -0.84, "HSE06-D3(BJ)": -1.03, "rev-vdW-DF2": -0.81, "RPBE": -0.06}, "agreement": "The slab's 3 methods with dispersion agree on the sign, and span 0.22 eV, or 26% of r²SCAN+rVV10's value. RPBE, without dispersion, has the same sign as r²SCAN+rVV10.", "zero_point_term_to_add_eV": {"r²SCAN+rVV10": 0.02}}, {"quantity": "reaction energy, with further reactions", "definition": "The energy of the path's end less that of the reactants apart. It's negative where the step releases energy. The product is the minimum in which this path ends, and may not be the lowest. It isn't that of the equation as written, since other bonds have changed too (in the path's end, Si2–Sb112, Si12–Sb112, Si14–Sb112 and Si109–Cl115 formed, and Sb112–Cl115 parted).", "eV": {"r²SCAN+rVV10": -1.98, "HSE06-D3(BJ)": -2.38, "rev-vdW-DF2": -1.88, "RPBE": -1.09}, "agreement": "The slab's 3 methods with dispersion agree on the sign, and span 0.50 eV, or 25% of r²SCAN+rVV10's value. RPBE, without dispersion, has the same sign as r²SCAN+rVV10.", "zero_point_term_to_add_eV": {"r²SCAN+rVV10": 0.01}}, {"quantity": "reaction energy to the lowest product found", "definition": "The same equation's energy, to the lowest product of a separate search over sites and conformers, which a learned potential proposed and DFT relaxed. No path to that product was calculated. This case's series take this value. Its route or site, before it relaxed: SbCl₂ goes to the Si rest atom and Cl to the Si adatom. In it Si3 is bonded to Si14, Si17, Si15 and Sb112; Si110 is bonded to Cl113, Si6, Si2, Si4 and Si16; Sb112 is bonded to Cl115, Cl114 and Si3; Cl113 is bonded to Si110.", "eV": {"r²SCAN+rVV10": -2.7, "HSE06-D3(BJ)": -3.1, "rev-vdW-DF2": -2.48, "RPBE": -1.68}, "agreement": "The slab's 3 methods with dispersion agree on the sign, and span 0.62 eV, or 23% of r²SCAN+rVV10's value. RPBE, without dispersion, has the same sign as r²SCAN+rVV10."}], "notes": ["In the potential, 1 of the 10 paths that were found reached the product with no saddle.", "No rate is given, since the barrier or the vibrations that were calculated don't support one.", "HSE06-D3(BJ)'s values are less sure, since the program warned of the path's start and the saddle (dispersion reference change)."], "states": {"about": "All of these are r²SCAN+rVV10's, unless a key names another method. An atom's number is its place in the cell, and a bonded neighbour is any atom within about 1.3 times the sum of the covalent radii, which at a saddle can be a mere contact. Energies count from the surface before the step, with any arriving gas far away. An imaginary wavenumber is from DFT's curvature along a direction that the optimiser's model gave, so its size is a lower limit. Bader's charges are left out where their basins were doubtful, and on a slab with covalent bonds between like atoms, where their signs can mislead. Löwdin's are on another scale, and are too positive by the electrons that their orbitals miss, as their mean shows. A slab's gap and edges are those of the whole thin slab at its k-points, surface states and underside included, so they aren't the material's own. Those points omit Γ, so they can overstate even the slab's gap, and serve only to compare states. Where a molecule has no bound empty level, its LUMO is a state of its box. The dipole is the whole cell's, and is positive where its positive end is on top.", "in_order": [{"state": "the surface before the step", "is": "a minimum", "bonded_neighbours_Å": {"Si3": "Si15 2.35, Si17 2.35, Si14 2.35", "Si110": "Si16 2.40, Si2 2.46, Si4 2.47, Si6 2.47"}, "loewdin_charges_e": {"Si3": -0.18, "Si110": 0.15, "mean of all atoms": 0.04}, "gap_eV": {"r²SCAN+rVV10": 0.8, "HSE06-D3(BJ)": 1.12}, "band_edges_from_the_vacuum_eV": {"r²SCAN+rVV10": {"highest_filled": -5.12, "lowest_empty": -4.32}, "HSE06-D3(BJ)": {"highest_filled": -5.25, "lowest_empty": -4.12}}, "dipole_e_Å": -0.23}, {"state": "the arriving gas", "is": "a molecule of SbCl₃", "lengths_Å": {"Sb112–Cl113": 2.34}, "bonded_neighbours_Å": {"Sb112": "Cl114 2.34, Cl113 2.34, Cl115 2.34", "Cl113": "Sb112 2.34"}, "loewdin_charges_e": {"Sb112": 1.09, "Cl113": -0.29, "mean of all atoms": 0.05}, "homo_lumo_gap_eV": {"r²SCAN+rVV10": 5.18, "HSE06-D3(BJ)": 5.82}}, {"state": "the adsorbed complex", "is": "a minimum off the path, the lowest that was found with the gas whole, which may lie at another site", "energy_eV": -0.84, "lengths_Å": {"Sb112–Cl113": 2.39, "Sb112–Si3": 2.98, "Cl114–Si3": 3.55}, "bonded_neighbours_Å": {"Si3": "Si15 2.33, Si17 2.33, Si14 2.33, Sb112 2.98", "Sb112": "Cl114 2.39, Cl113 2.39, Cl115 2.43, Si3 2.98", "Cl113": "Sb112 2.39", "Cl114": "Sb112 2.39"}, "loewdin_charges_e": {"Si3": -0.14, "Sb112": 0.98, "Cl113": -0.33, "Cl114": -0.33, "mean of all atoms": 0.04}, "gap_eV": {"r²SCAN+rVV10": 0.72, "HSE06-D3(BJ)": 1.05}, "dipole_e_Å": -1.06}, {"state": "the path's start", "is": "a minimum", "energy_eV": -0.81, "lengths_Å": {"Sb112–Si3": 3.19, "Cl113–Si110": 3.28, "Sb112–Cl113": 2.4}, "bonded_neighbours_Å": {"Si3": "Si14 2.35, Si17 2.35, Si15 2.35, Sb112 3.19", "Si110": "Si16 2.42, Si6 2.46, Si2 2.47, Si4 2.50", "Sb112": "Cl115 2.38, Cl113 2.40, Cl114 2.43, Si3 3.19", "Cl113": "Sb112 2.40"}, "loewdin_charges_e": {"Si3": -0.18, "Si110": 0.19, "Sb112": 1.02, "Cl113": -0.29, "mean of all atoms": 0.04}, "gap_eV": {"r²SCAN+rVV10": 0.77, "HSE06-D3(BJ)": 1.07}, "dipole_e_Å": -0.82}, {"state": "the saddle", "is": "a saddle", "energy_eV": -0.8, "lengths_Å": {"Sb112–Si3": 3.18, "Cl113–Si110": 2.94, "Sb112–Cl113": 2.44}, "angles_deg": {"Cl113–Sb112–Si3": 98, "Sb112–Cl113–Si110": 90}, "imaginary_wavenumber_per_cm": 24, "bonded_neighbours_Å": {"Si3": "Si17 2.35, Si14 2.35, Si15 2.35, Sb112 3.18", "Si110": "Si16 2.45, Si6 2.45, Si2 2.46, Si4 2.52", "Sb112": "Cl115 2.37, Cl114 2.43, Cl113 2.44, Si3 3.18", "Cl113": "Sb112 2.44"}, "loewdin_charges_e": {"Si3": -0.18, "Si110": 0.21, "Sb112": 1.02, "Cl113": -0.27, "mean of all atoms": 0.04}, "gap_eV": {"r²SCAN+rVV10": 0.75, "HSE06-D3(BJ)": 1.06}, "dipole_e_Å": -0.77}, {"state": "the path's end", "is": "a minimum", "energy_eV": -1.98, "lengths_Å": {"Sb112–Si3": 2.98, "Cl113–Si110": 2.07, "Sb112–Cl113": 4.05}, "bonded_neighbours_Å": {"Si3": "Si14 2.32, Si17 2.34, Si15 2.34, Sb112 2.98", "Si110": "Cl113 2.07, Si4 2.44, Si6 2.45, Si2 2.55, Si16 2.60", "Sb112": "Cl114 2.54, Si12 2.77, Si2 2.77, Si14 2.78, Si3 2.98", "Cl113": "Si110 2.07"}, "loewdin_charges_e": {"Si3": -0.15, "Si110": 0.42, "Sb112": 0.67, "Cl113": -0.2, "mean of all atoms": 0.04}, "gap_eV": {"r²SCAN+rVV10": 0.63, "HSE06-D3(BJ)": 0.94}, "dipole_e_Å": -0.46, "other_bonds_since_the_reactants": "Si2–Sb112, Si12–Sb112, Si14–Sb112 and Si109–Cl115 formed, and Sb112–Cl115 parted"}]}, "structures": {"about": "Positions in Å of the reacting groups and the atoms that hold them, with the vacuum along +z. The slab is periodic in its plane, so two bonded atoms may be printed a cell apart. The minima and saddles are r²SCAN+rVV10's.", "the path's start": "Si2 8.91 0.08 17.58; Si3 5.57 1.88 18.05; Si4 12.08 1.91 17.59; Si6 8.94 3.75 17.60; Si12 5.46 -1.91 17.58; Si14 6.60 0.10 16.91; Si15 3.44 1.92 17.06; Si16 9.97 1.92 16.46; Si17 6.60 3.74 17.06; Si109 3.34 -1.90 18.88; Si110 9.94 1.91 18.88; Sb112 6.81 -0.14 20.18; Cl113 8.06 1.41 21.52; Cl114 8.04 -2.13 20.86; Cl115 4.99 -0.40 21.69", "the saddle": "Si2 8.92 0.09 17.56; Si3 5.58 1.88 18.04; Si4 12.06 1.91 17.59; Si6 8.93 3.74 17.60; Si12 5.46 -1.91 17.59; Si14 6.60 0.10 16.90; Si15 3.44 1.92 17.07; Si16 9.97 1.93 16.45; Si17 6.60 3.75 17.05; Si109 3.34 -1.90 18.88; Si110 9.91 1.91 18.89; Sb112 6.89 -0.08 20.17; Cl113 8.29 1.56 21.33; Cl114 8.16 -2.01 20.92; Cl115 5.22 -0.19 21.84", "the path's end": "Si2 8.94 0.13 17.69; Si3 5.58 1.87 17.88; Si4 12.00 1.93 17.65; Si6 8.97 3.76 17.69; Si12 5.41 -1.91 17.69; Si14 6.58 0.14 16.71; Si15 3.38 1.90 17.08; Si16 9.93 2.01 16.45; Si17 6.65 3.79 17.08; Si109 3.25 -1.89 19.05; Si110 10.00 2.01 19.05; Sb112 6.85 -0.33 19.44; Cl113 9.83 1.84 21.11; Cl114 8.05 -2.42 20.24; Cl115 3.47 -1.83 21.11"}, "notes_on_the_results": {"doubts": ["By the path's end, Si2–Sb112, Si12–Sb112, Si14–Sb112 and Si109–Cl115 formed, and Sb112–Cl115 parted too. The equation doesn't show that, and the energies include it."]}, "run_times": ["relaxations with the learned potential PET-MAD and D3(BJ) (111 atoms): 31 s on 8 vCPUs (AMD EPYC).", "search for the step's paths with the learned potential PET-MAD and D3(BJ) (115 atoms): 1,836 s on 16 vCPUs (AMD EPYC).", "r²SCAN+rVV10 relaxation in our DFT code, with the learned potential PET-MAD choosing the steps, 7 runs (111 to 115 atoms): 46 to 344 s each on 16 vCPUs (AMD EPYC, Intel Xeon).", "r²SCAN+rVV10 single point in our DFT code, with a search for lower electronic states, 10 runs (111 to 115 atoms): 126 to 553 s each on 16 vCPUs (AMD EPYC, AMD EPYC 9755, Intel Xeon).", "r²SCAN+rVV10 relaxation of a molecule in our DFT code, with the learned potential PET-MAD choosing the steps (4 atoms): 27 s on 8 vCPUs (Intel Xeon).", "r²SCAN+rVV10 single point of a molecule in our DFT code, with a search for lower electronic states (4 atoms): 29 s on 8 vCPUs (AMD EPYC).", "r²SCAN+rVV10 search for saddles and their ends in our DFT code, with the learned potential PET-MAD choosing the steps (115 atoms): 4,800 s on 16 vCPUs (Intel Xeon).", "rev-vdW-DF2 single point of a molecule in our DFT code, with a search for lower electronic states (4 atoms): 31 s on 8 vCPUs (Intel Xeon).", "RPBE single point of a molecule in our DFT code, with a search for lower electronic states (4 atoms): 16 s on 8 vCPUs (Intel Xeon).", "HSE06-D3(BJ) single point of a molecule in our DFT code, with a search for lower electronic states (4 atoms): 40 s on 8 vCPUs (Intel Xeon).", "rev-vdW-DF2 single point in our DFT code, with a search for lower electronic states, 2 runs (111 to 115 atoms): 88 to 105 s each on 16 vCPUs (AMD EPYC).", "RPBE single point in our DFT code, with a search for lower electronic states, 2 runs (111 to 115 atoms): 73 to 143 s each on 16 vCPUs (AMD EPYC, Intel Xeon 6975P-C).", "HSE06-D3(BJ) single point in our DFT code, with a search for lower electronic states (111 atoms): 20 s on one H200.", "rev-vdW-DF2 single points on 4 structures in our DFT code, with a search for lower electronic states (115 atoms): 546 s on 16 vCPUs (AMD EPYC).", "RPBE single points on 4 structures in our DFT code, with a search for lower electronic states (115 atoms): 389 s on 16 vCPUs (AMD EPYC).", "HSE06-D3(BJ) single points on 4 structures in our DFT code, with a search for lower electronic states (115 atoms): 84 s on one H100.", "r²SCAN+rVV10 force constants by finite differences in our DFT code, 5 runs (111 to 115 atoms): 598 to 3,140 s each on 16 vCPUs (AMD EPYC, Intel Xeon).", "r²SCAN+rVV10 force constants by finite differences in our DFT code (4 atoms): 115 s on 8 vCPUs (Intel Xeon).", "search for the lowest product with the learned potential PET-MAD and D3(BJ) (115 atoms): 362 s on 16 vCPUs (AMD EPYC).", "HSE06-D3(BJ) single point in our DFT code, with a search for lower electronic states (115 atoms): 23 s on one H100."]}